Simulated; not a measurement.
{"title": "A matched pair for the selective deposition of Ru: Ru(EtCp)(dmpd), with butanal as the inhibitor, on Ru(0001) and on SiOCH", "precursor": "Ru(EtCp)(dmpd) [(2,4-dimethylpentadienyl)(ethylcyclopentadienyl)ruthenium]", "inhibitor": "butanal", "co-reactant": "H₂ [hydrogen]", "series": ["Selective deposition: each precursor, after butanal, on two surfaces. The first is bare Ru(0001), and the second is methylated amorphous SiO₂ (a model of SiOCH), with 2.8 Si–CH₃ and 1.4 OH per nm²", "Selective deposition: Ru(EtCp)(dmpd) [(2,4-dimethylpentadienyl)(ethylcyclopentadienyl)ruthenium], after each inhibitor, on two surfaces. The first is bare Ru(0001), and the second is methylated amorphous SiO₂ (a model of SiOCH), with 2.8 Si–CH₃ and 1.4 OH per nm²"], "method": "Plane-wave PAW DFT, on periodic slabs. Learned potentials quenched any glass and proposed the poses and paths, and r²SCAN+rVV10 refined the lowest, so it gives the structures, bond lengths and charges. The other functionals' energies are single points on those structures, with hybrids only where the slab has a gap. A lower pose or path may exist, and only a few sorts of first reaction were searched. On a layer those were up to three sorts at what is left of the surface, and one attack on the inhibitor.", "known_errors": "Such calculations failed our test of whether they predict a measured selectivity. A kinetic rule, which we fixed beforehand, turned their energies into a call of growth on one surface, on the other, or with no selectivity. It was right for 22 of 50 published cases (44%), where always saying “no selectivity” is right for 25. Of the 25 selective cases it got 6 and had 3 backwards, and it called 9 of the other 25 selective. Where all the functionals agreed it was right for 19 of 38. On 24 further cases it got 11, as does that same guess. This tests the slabs, the energies and that rule together, and says nothing of any one energy's accuracy. The simpler comparisons of rates that are given here weren't tested themselves, and neither they nor the methods' agreement should be read as a forecast of whether or where a film grows. Each surface is one small, ideal patch, which is taken to stay as it is. A rate is that of the most reactive site that was found, however scarce, so a face with few such sites can seem as reactive as one with many. Steps, grain boundaries, dirt, later reactions, the precursor's decomposition in the gas and the growth of nuclei are left out, so a ratio of first steps' rates isn't a film's selectivity. This method's transition states missed our check against measurements: r²SCAN+rVV10 put 18 of 19, mostly of small molecules on silicon and metals, lower against the gas than experiments do, and was off by 0.38 eV on average (76% of their mean size, or 3.7 decades in a rate at 250 °C), and rev-vdW-DF2 by 0.30 eV (59%). A second check judged r²SCAN+rVV10's mean errors by pass marks that we fixed beforehand. Its measurements are mostly of small molecules, and its desorptions mostly of weakly bound ones, near 200 K. The 55 free-energy barriers to desorption from metals were 22% off, mostly too high, which passes, but is no better than guessing one value for all (rev-vdW-DF2 was 30% off, mostly too low, and misses). Without Au and Ag r²SCAN+rVV10's error is 32%, which would miss. The 31 on bare oxides and graphite were 18% off, which passes (rev-vdW-DF2 was 29% off, and misses). The 20 prefactors of desorption were 1.5 decades off, mostly too high, which only just passes, but is no better than guessing one value for all. The 16 free-energy barriers to a first reaction on metals were 26% off, mostly too low, which misses (rev-vdW-DF2 was 26% off, mostly too low, and misses). The 14 free-energy barriers to a layer's decomposition on metals were 51% off, mostly too high, which misses, and is no better than guessing one value for all (rev-vdW-DF2 was 50% off, and misses). The worst was four times too high, in a perfect layer that left its fragments no free site, and 3 more layers gave no value. The 10 chances that a precursor reacts at a collision were 4.2 decades off, too high in 8, which misses, and is no better than guessing one value for all (rev-vdW-DF2 was 4.0 decades off, too high in 8, and misses). About half of those references are our estimates from the dose that saturates a face, whereas the calculation is for its best site. The 12 chances that H₂ or CH₄ reacts at a collision with a metal were 1.6 decades off, too high in 12, which passes (rev-vdW-DF2 was 1.0 decades off, too high in 10, and passes). The 43 full layers' densities were 27% off, which misses. On metals the outcome was right for 42 of 43 molecules that react on heating, and 18 of 27 that leave whole, which misses. Another 5 of its slowest cases hadn't ended. No rate was checked for a precursor of Mo, Ru or Hf, on a native oxide, or for any precursor on a layer. The SiOCH slab may not be in its lowest form. ", "definitions": "Energies are electronic ones, in eV, with no zero-point term. A binding energy, a top and a reaction energy count from the surface and the molecule apart, and are negative where they lie lower. A reaction's top is its highest saddle, or what stands in for one, and its products may lie higher still. Its barrier is that top above the whole molecule's bound state, as it's given. No barrier was searched between that state and the gas or a path's start, so the desorption barrier is taken as the binding's size. A reaction's values are those of the site where its path was followed, and its product may lie lower at another. A table of the fastest reaction's rates takes each method's own fastest at each temperature. But on a layer each reaction's way in from the gas was followed too, and gives the top where it's the harder step. A layer's loss counts from the intact layer, with any co-reactant apart. It's that of one of the better-held molecules, so a weaker one may go sooner, and the last ones later. A method that has no value for it is given r²SCAN+rVV10's in the fates. Those and the uptakes are a freshly dosed layer's, before any co-reactant. A star marks what is bound to the surface, and ·H a molecule or ligand that has taken up a hydrogen.", "rates": {"about": "Rates are by transition-state theory, from each named method's energies on r²SCAN+rVV10's structures, with a value for each temperature. The spread is the range of the methods' logarithms. rev-vdW-DF2 and optB88-vdW are close kin, so their agreement shows little. Gases are ideal, with their translation, rigid rotation, symmetry number and spin. Calculated vibrations are r²SCAN+rVV10's harmonic ones, of the whole molecule and of the surface's light atoms that it engages. A small imaginary one counts as real, and any under 50 cm⁻¹ is raised to that. Estimated vibrations come from a rule of ours, which turns a gas's rigid motions into soft vibrations and is fitted to calculated ones, so their prefactors are only typical ones. On 919 calculated states, most of them outside that fit, it misses the free energy's thermal part by 12% on average (about 13-fold in a rate at 280 °C), and by far more with bulky ligands, so it's shifted to match a like calculated state where there is one. For a bulky precursor that is bonded or reacting on an insulator's layer, that shift instead comes from fits of ours to how tightly its structure is held, made on about 4,000 calculated states. With each face left out in turn, they miss those states' thermal part by 5% on average (about threefold in a rate at 250 °C). They're less sure in the most crowded states, and at a top that is no saddle. On a conductor's layer the same fits are used, and are less sure, since they were made on insulators. They're corrected there by half of their mean miss on the clean face, for that precursor or else for others. Every site is taken to cover 0.2 nm², to match the calculated one, to ignore its neighbours and to trap each molecule that strikes it while it's empty. Desorption follows from that by detailed balance. “At once” marks a constant over kT/h, about 10¹³ s⁻¹, where this theory fails and no spread is given. A reaction's rate is how fast an unreacted site is converted for good, if that were its only reaction. A product can fall back until its by-product leaves, or until a further step uses it up, which is assumed to take a second. Only the time that a site spends unreacted is counted, so a rate can exceed that step's. A layer's group that leaves as a molecule counts as lost only once it's in the gas. An H atom that splits off an arriving molecule on a metal is assumed not to return. The rate includes the wait for a molecule, so it can't exceed the collisions, and methods that all reach that limit may still differ on the barrier. Tunnelling, other conformers and a weakly bound molecule's free gliding are left out, so the spread isn't the whole error. These are single steps on an ideal face, and not rates of growth.", "celsius": [150, 250, 350], "pressures_Pa": {"precursor": 10, "inhibitor": 100, "co-reactant": 100}}, "surfaces": {"Ru(0001)": {"is": "bare Ru(0001)", "work_function_eV": {"r²SCAN+rVV10": 5.15}}, "SiOCH": {"is": "methylated amorphous SiO₂ (a model of SiOCH), with 2.8 Si–CH₃ and 1.4 OH per nm²", "note": "This is one patch of 1.5 nm² of one glass, whose sites differ from each other and from other patches'. It has strained small rings, and hollows about 5 Å deep. Its methyls are all on top, where a real low-k film also has them inside, and often pores.", "slab's_band_edges_from_the_vacuum_eV": {"r²SCAN+rVV10": {"highest_filled": -7.73, "lowest_empty": -1.43}, "HSE06-D3(BJ)": {"highest_filled": -8.57, "lowest_empty": -1.24}}}}, "precursor_on_the_clean_surfaces": {"Ru(0001)": {"cell": "1.01 nm², 64 atoms before the gas, 3×3 k-points and 510 eV", "doubts": ["Some of these results are doubtful; see the notes after them."], "whole_molecule": {"shortest_distances_Å": {"its Ru to the face's Ru": 2.6, "its C to the face's Ru": 2.1}, "its_most_stretched_bond": "Ru–C, by 100%", "bader_charge_of_the_bound_molecule_e": -0.73, "binding_energy_eV": {"r²SCAN+rVV10": -3.23, "rev-vdW-DF2": -2.71, "optB88-vdW": -2.52, "spread": "0.71 eV (22%)"}, "vibrations": "calculated", "desorption": {"log10_prefactor_per_second_at_250_C": 19.5, "log10_rate_constant_per_second": {"r²SCAN+rVV10": [-21.1, -13.4, -8.1], "rev-vdW-DF2": [-14.9, -8.3, -3.9], "optB88-vdW": [-12.7, -6.5, -2.3], "spread": [8.4, 6.9, 5.8]}}}, "fastest_reaction_by_r²SCAN+rVV10_at_250_C": {"equation": "Ru(EtCp)(dmpd) → C₁₄H₁₉Ru* + H*, by C–H scission", "doubts": ["Its top is the highest structure on the lowest way through all that DFT's search calculated, and may be no true saddle.", "Some of these results are doubtful; see the notes after them."], "sort": "scission of one of its C–H bonds", "lengths_at_its_top_Å": {"C–H, parting": 1.54}, "bader_charge_of_the_gas's_atoms_at_its_end_e": -1.09, "barrier_eV": {"r²SCAN+rVV10": 0.22, "rev-vdW-DF2": 0.22, "optB88-vdW": 0.28, "spread": "0.06 eV (27%)"}, "top_eV": {"r²SCAN+rVV10": -3.01, "rev-vdW-DF2": -2.49, "optB88-vdW": -2.24, "spread": "0.77 eV (26%)"}, "reaction_energy_eV": {"r²SCAN+rVV10": -3.53, "rev-vdW-DF2": -2.98, "optB88-vdW": -2.74, "spread": "0.79 eV (22%)"}, "vibrations": "calculated", "log10_prefactor_per_second_at_250_C": 13.0, "notes_on_the_results": {"doubts": ["An approximate top stands in for its transition state, so its rate is rough."]}}, "log10_rate_of_the_fastest_reaction_per_site_per_second": {"r²SCAN+rVV10": [4.2, 4.1, 4.1], "rev-vdW-DF2": [4.2, 4.1, 4.1], "optB88-vdW": [4.2, 4.1, 4.1], "spread": [0.0, 0.0, 0.0]}, "notes_on_the_results": {"doubts": ["The bound molecule comes within 2.5 Å of its periodic image, so its energy includes that contact.", "The bound molecule has a bond far longer than in the gas (Ru–C, by 100%), so it's only loosely called whole. Its binding, and the barriers that count from it, are those of a molecule that has already opened or partly come apart."]}}}, "inhibitor_on_the_clean_surfaces": {"Ru(0001)": {"cell": "1.01 nm², 64 atoms before the gas, 3×3 k-points and 540 eV", "whole_molecule": {"shortest_distances_Å": {"its C to the face's Ru": 2.16, "its O to the face's Ru": 2.12, "its H to the face's Ru": 1.82}, "its_most_stretched_bond": "C–O, by 12%", "bader_charge_of_the_bound_molecule_e": -0.56, "binding_energy_eV": {"r²SCAN+rVV10": -1.67, "rev-vdW-DF2": -1.35, "optB88-vdW": -1.28, "spread": "0.39 eV (23%)"}, "vibrations": "calculated", "desorption": {"log10_prefactor_per_second_at_250_C": 18.3, "log10_rate_constant_per_second": {"r²SCAN+rVV10": [-1.5, 2.3, 4.8], "rev-vdW-DF2": [2.2, 5.3, 7.4], "optB88-vdW": [3.1, 6.0, 8.0], "spread": [4.6, 3.7, 3.2]}}}, "fastest_reaction_by_r²SCAN+rVV10_at_250_C": {"equation": "butanal → C₄H₇O* + H*, by C–H scission", "doubts": ["Some of these results are doubtful; see the notes after them."], "sort": "scission of one of its C–H bonds", "lengths_at_its_top_Å": {"C–H, parting": 1.49}, "bader_charge_of_the_gas's_atoms_at_its_end_e": -0.89, "barrier_eV": {"r²SCAN+rVV10": 0.11, "rev-vdW-DF2": 0.15, "optB88-vdW": 0.22, "spread": "0.11 eV (100%)"}, "top_eV": {"r²SCAN+rVV10": -1.56, "rev-vdW-DF2": -1.21, "optB88-vdW": -1.06, "spread": "0.50 eV (32%)"}, "reaction_energy_eV": {"r²SCAN+rVV10": -2.26, "rev-vdW-DF2": -1.88, "optB88-vdW": -1.74, "spread": "0.52 eV (23%)"}, "vibrations": "calculated", "log10_prefactor_per_second_at_250_C": 13.0, "notes_on_the_results": {"doubts": ["Its reaction energy is that of a lower form of the product, to which no way was calculated."]}}, "log10_rate_of_the_fastest_reaction_per_site_per_second": {"r²SCAN+rVV10": [5.5, 5.4, 5.4], "rev-vdW-DF2": [5.5, 5.4, 5.4], "optB88-vdW": [5.5, 5.4, 5.4], "spread": [0.0, 0.0, 0.0]}}, "SiOCH": {"cell": "1.45 nm², 109 atoms before the gas, 1×1 k-points and 540 eV", "whole_molecule": {"shortest_distances_Å": {"its O to the face's H": 1.72}, "bader_charge_of_the_bound_molecule_e": 0.03, "binding_energy_eV": {"r²SCAN+rVV10": -0.84, "rev-vdW-DF2": -0.8, "optB88-vdW": -1.0, "HSE06-D3(BJ)": -0.9, "ωB97M-V": -0.87, "spread": "0.20 eV (24%)"}, "vibrations": "calculated", "desorption": {"log10_prefactor_per_second_at_250_C": 17.4, "log10_rate_constant_per_second": {"r²SCAN+rVV10": [8.7, 10.3, 11.5], "rev-vdW-DF2": [9.2, 10.8, 11.8], "optB88-vdW": [6.7, 8.8, 10.1], "HSE06-D3(BJ)": [8.0, 9.8, 11.0], "ωB97M-V": [8.3, 10.1, 11.2], "spread": [2.5, 2.0, 1.7]}}}, "fastest_reaction_by_r²SCAN+rVV10_at_250_C": {"equation": "O–H* + butanal → O–(butanal·H)*", "sort": "addition of the face's O–H across its C=O bond", "lengths_at_its_top_Å": {"O–H, parting": 1.73, "H–O, forming": 1.01, "C–O, forming": 2.22}, "bader_charge_of_the_gas's_atoms_at_its_end_e": 0.02, "barrier_eV": {"r²SCAN+rVV10": 1.69, "rev-vdW-DF2": 1.59, "optB88-vdW": 1.61, "HSE06-D3(BJ)": 1.81, "ωB97M-V": 1.83, "spread": "0.24 eV (14%)"}, "top_eV": {"r²SCAN+rVV10": 0.85, "rev-vdW-DF2": 0.79, "optB88-vdW": 0.6, "HSE06-D3(BJ)": 0.91, "ωB97M-V": 0.96, "spread": "0.36 eV (42%)"}, "reaction_energy_eV": {"r²SCAN+rVV10": -0.83, "rev-vdW-DF2": -0.73, "optB88-vdW": -0.87, "HSE06-D3(BJ)": -0.9, "ωB97M-V": -0.85, "spread": "0.17 eV (20%)"}, "vibrations": "calculated", "log10_prefactor_per_second_at_250_C": 12.2}, "log10_rate_of_the_fastest_reaction_per_site_per_second": {"r²SCAN+rVV10": [-11.2, -9.1, -8.0], "rev-vdW-DF2": [-10.6, -8.6, -8.6], "optB88-vdW": [-8.3, -6.9, -7.5], "HSE06-D3(BJ)": [-12.0, -9.7, -8.2], "ωB97M-V": [-12.6, -10.2, -8.6], "spread": [4.3, 3.3, 1.1]}, "other_reactions": [{"equation": "butanal → C₄H₈O(CH₃)*, with what it took from the face in brackets", "r²SCAN+rVV10": {"reaction_energy_eV": -1.7}}]}}, "inhibitor_layers": {"Ru(0001)": {"form": "a layer of C₄H₇O from butanal, held by C–Ru and O–Ru bonds (butanal → C₄H₇O* + ½ H₂)", "molecules_in_the_cell": 6, "molecules_per_nm2": 3.8, "height_Å": 4.8, "bonds_to_the_face": {"C–Ru": {"for_each_molecule": 3.0, "mean_Å": 2.32}, "O–Ru": {"for_each_molecule": 1.5, "mean_Å": 2.18}}, "share_of_the_face_hidden_from_above": 0.96, "widest_opening_from_above_Å": 0.7, "widest_opening_with_one_missing_Å": 2.8, "energy_of_adding_the_first_eV": {"r²SCAN+rVV10": -1.62, "rev-vdW-DF2": -1.35, "optB88-vdW": -1.27, "spread": "0.35 eV (22%)"}}, "SiOCH": {"no_layer": "No layer was built, since by r²SCAN+rVV10 the whole molecule leaves within a second even at 100 °C, and no reaction that was found would leave a lasting product within an hour at 1 kPa and up to 400 °C."}}, "precursor_on_a_full_layer": {"Ru(0001)": {"cell": "1.57 nm², with 172 atoms in the slab and its layer, 2×2 k-points and a cutoff of 540 eV", "whole_molecule": {"shortest_distances_Å": {"its H to an inhibitor's H": 2.14}, "height_of_its_Ru_above_the_undisturbed_layer's_highest_heavy_atom_Å": 2.3, "bader_charge_of_the_bound_molecule_e": 0.01, "binding_energy_eV": {"r²SCAN+rVV10": -0.73, "rev-vdW-DF2": -0.6, "optB88-vdW": -0.86, "spread": "0.26 eV (36%)"}, "vibrations": "estimated", "desorption": {"log10_prefactor_per_second_at_250_C": 18.9, "log10_rate_constant_per_second": {"r²SCAN+rVV10": [11.5, 12.9, "at once"], "rev-vdW-DF2": ["at once", "at once", "at once"], "optB88-vdW": [10.0, 11.7, 12.9]}}}, "fastest_reaction_by_r²SCAN+rVV10_at_250_C": {"equation": "Ru(EtCp)(dmpd) → C₁₄H₁₉Ru* + H*, by C–H scission", "doubts": ["Some of these results are doubtful; see the notes after them."], "sort": "scission of one of its C–H bonds", "lengths_at_its_top_Å": {"C–H, parting": 1.84}, "barrier_eV": {"r²SCAN+rVV10": 1.38, "rev-vdW-DF2": 1.45, "optB88-vdW": 1.43, "spread": "0.07 eV (5%)"}, "reaction_energy_eV": {"r²SCAN+rVV10": 0.35, "rev-vdW-DF2": 0.66, "optB88-vdW": 0.4, "spread": "0.31 eV (89%)"}, "vibrations": "estimated", "log10_prefactor_per_second_at_250_C": 12.3, "notes_on_the_results": {"doubts": ["By r²SCAN+rVV10 at 250 °C its H could return within a second, so its rate holds only if that H is carried off."]}}, "log10_rate_of_the_fastest_reaction_per_site_per_second": {"r²SCAN+rVV10": [-8.5, -7.4, -6.6], "rev-vdW-DF2": [-10.9, -9.3, -8.2], "optB88-vdW": [-7.7, -6.7, -6.1], "spread": [3.2, 2.6, 2.1]}}}, "precursor_on_a_layer_with_one_molecule_missing": {"Ru(0001)": {"cell": "1.57 nm², with 160 atoms in the slab and its layer, 2×2 k-points and a cutoff of 540 eV", "not_searched": ["The products of an attack at the O that anchors the inhibitor, with a ligand going to the face's Ru didn't keep their bonds as DFT relaxed them."], "whole_molecule": {"shortest_distances_Å": {"its C to an inhibitor's H": 2.55}, "height_of_its_Ru_above_the_undisturbed_layer's_highest_heavy_atom_Å": 1.5, "bader_charge_of_the_bound_molecule_e": 0.03, "binding_energy_eV": {"r²SCAN+rVV10": -0.75, "rev-vdW-DF2": -0.61, "optB88-vdW": -0.97, "spread": "0.36 eV (48%)"}, "vibrations": "estimated", "desorption": {"log10_prefactor_per_second_at_250_C": 18.9, "log10_rate_constant_per_second": {"r²SCAN+rVV10": [11.2, 12.7, "at once"], "rev-vdW-DF2": ["at once", "at once", "at once"], "optB88-vdW": [8.6, 10.6, 11.9]}}}, "fastest_reaction_by_r²SCAN+rVV10_at_250_C": {"equation": "Ru(EtCp)(dmpd) → C₁₄H₁₉Ru* + H*, by C–H scission", "doubts": ["Some of these results are doubtful; see the notes after them."], "sort": "scission of one of its C–H bonds", "lengths_at_its_top_Å": {"C–H, parting": 1.61}, "barrier_eV": {"r²SCAN+rVV10": 0.59, "rev-vdW-DF2": 0.66, "optB88-vdW": 0.79, "spread": "0.20 eV (34%)"}, "top_eV": {"r²SCAN+rVV10": -0.17, "rev-vdW-DF2": 0.05, "optB88-vdW": -0.19, "spread": "0.24 eV (141%)"}, "reaction_energy_eV": {"r²SCAN+rVV10": -0.98, "rev-vdW-DF2": -0.71, "optB88-vdW": -0.9, "spread": "0.27 eV (28%)"}, "vibrations": "estimated", "log10_prefactor_per_second_at_250_C": 12.9, "notes_on_the_results": {"doubts": ["By r²SCAN+rVV10 at 250 °C its H could return within a second, so its rate holds only if that H is carried off."]}}, "log10_rate_of_the_fastest_reaction_per_site_per_second": {"r²SCAN+rVV10": [1.9, 1.1, 0.6], "rev-vdW-DF2": [-0.7, -1.0, -1.2], "optB88-vdW": [2.1, 1.3, 0.8], "spread": [2.8, 2.3, 2.0]}}}, "comparison": {"about": "These are calculated steps on ideal slabs, and no forecast of whether or where a film grows, even where the methods agree. A rule that we built on such steps called 22 of 50 published cases of selective deposition rightly (44%), where always saying “no selectivity” gets 25. What follows comes from the same states as the rates above. The precursor's uptake is how often an empty site gains it for at least a second. Where the bound molecule stays that long, every collision is assumed to count, less any that a calculated saddle before that state turns back. Otherwise it's the collisions times the chance of its likeliest reaction that leaves its central atom there. It has a range where a product can fall back or carry that atom off, or where the whole molecule, if it ignored its neighbours, would fill most sites but leaves within a second, as the further step that uses that state up takes a second or no time. Where r²SCAN+rVV10 has a by-product leave within that second, its calculated exit is the further step, and gives no range. By our own criterion the inhibitor stays where a lone molecule takes the layer's form within 100 s at 100 Pa, and then can't return to the gas within a second. A form that loses an H to a metal, or an acidic one to a bare metallic nitride's N or a metal's adsorbed O (whose hop to the metal is assumed), stays instead unless it's over 0.2 eV uphill in free energy, with that H adsorbed or gone as H₂ at 0.1 Pa, and always where we lack the H's energy. The layer is then taken to be complete, unless heat removes one of its molecules, or takes one over the top of a scission on a metal (other than a β hydrogen's), within a second, which may only thin it, and the precursor then has no rate. Nor has it where a form that wouldn't last crosses such a top, or loses one of two fragments other than H, sooner than it returns to the gas. Otherwise, where no form stays the surface is taken to be clean, though a few molecules may still break there, and where only another form does, whose layer wasn't calculated, the precursor has no rate. A layer is full by our own cut-off on what a further molecule gains, and a missing molecule's site is as it was before the inhibitor came. Further bonds, cross-links and reactions of a molecule's leftover ligands are left out, and only a few sorts of loss were searched. A form that has given off a by-product is assumed not to return, though on a hydroxylated oxide it might, by taking a neighbouring OH's proton.", "the_inhibitor's_fate": {"Ru(0001)": {"note": "These leave out its decomposition, which has no calculated rate.", "r²SCAN+rVV10": ["stays unless it decomposes", "stays unless it decomposes", "stays unless it decomposes"], "rev-vdW-DF2": ["stays unless it decomposes", "stays unless it decomposes", "stays unless it decomposes"], "optB88-vdW": ["stays unless it decomposes", "stays unless it decomposes", "stays unless it decomposes"]}, "SiOCH": {"r²SCAN+rVV10": ["reacts too slowly to stay", "reacts too slowly to stay", "reacts too slowly to stay"], "rev-vdW-DF2": ["reacts too slowly to stay", "reacts too slowly to stay", "reacts too slowly to stay"], "optB88-vdW": ["reacts too slowly to stay", "reacts too slowly to stay", "reacts too slowly to stay"], "HSE06-D3(BJ)": ["reacts too slowly to stay", "reacts too slowly to stay", "reacts too slowly to stay"], "ωB97M-V": ["reacts too slowly to stay", "reacts too slowly to stay", "reacts too slowly to stay"]}}, "log10_of_the_precursor's_uptake_on_Ru(0001)_over_that_on_SiOCH": {"without the inhibitor": {"r²SCAN+rVV10": ["11.2 to 12.7", 11.0, 9.5], "rev-vdW-DF2": ["11.8 to 13.3", 10.9, 9.7], "optB88-vdW": ["7.4 to 8.9", 7.7, 6.8], "spread": [4.4, 3.3, 2.9]}}, "at_250_C": {"the inhibitor": "By r²SCAN+rVV10, on Ru(0001) the inhibitor stays unless it decomposes, and on SiOCH it reacts too slowly to stay. On Ru(0001) no rate is given for the layer's loss by heat or H₂. The film's own surface is like Ru(0001), so in this model further doses of the inhibitor would fare on the film as they do there.", "without the inhibitor": "By r²SCAN+rVV10, on Ru(0001) the precursor binds by 3.2 eV and stays, and is assumed to be taken up at every collision, which is an upper limit, as any barrier on its way in is left out. On Ru(0001) its bound state already has a bond far longer than in the gas, and so is partly reacted. On SiOCH the precursor is taken up by reacting (O–H* + Ru(EtCp)(dmpd) → O–Ru(EtCp)* + Hdmpd), at about 10^-7 s⁻¹. On SiOCH that reaction may have an easier way than the one that is given, so the rate may be too low. Its calculated uptake is at least tenfold faster on Ru(0001) by all 3 methods."}}, "run_times": {"about": "Measured hours of all the calculations that this pair draws on, most of which other records share. A card is a GPU.", "programs": ["dft", "dft", "PET-MAD-S 1.6.0", "dft-python", "simple-dftd3 1.7"], "r²SCAN+rVV10": {"core_hours": 2101.18, "card_hours": 0.28}, "rev-vdW-DF2": {"core_hours": 287.25}, "optB88-vdW": {"core_hours": 207.32}, "HSE06-D3(BJ)": {"core_hours": 2.31, "card_hours": 0.08}, "ωB97M-V": {"core_hours": 9.45, "card_hours": 0.19}, "searches, and other runs": {"core_hours": 611.85, "card_hours": 0.27}}}